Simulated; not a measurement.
{"formula": "Sr3Ga2GeSi", "space_group": "Imm2", "property": "optical response and colour of a metal", "method": {"name": "r²SCAN", "program": "dft", "known_error": "In our tests on 21 metals, its reflectance near 633 nm missed the measured one by 4 percentage points in the median, but by 19 to 28 in copper, TiN and AuAl₂, and in an earlier test by 38 in VN."}, "notes": ["The spectrum is that of independent particles, without local fields or spin–orbit coupling. The free electrons' damping isn't calculated, but taken as 0.1 eV. The transitions between bands are smeared by 0.1 eV, and their lifetimes, which would smooth peaks and dips, are left out.", "A reflectance is a flat surface's at normal incidence, and the colour is that of its mirror reflection in daylight. They and ε are means over polarisations. The film is free-standing and has that mean ε, and the sunlight is AM1.5G. The sphere is far smaller than the wavelength, and a value for a range is a mean over photon energy.", "The lowest plasmon is taken as the first energy at which ε₁ rises through zero with an ε₂ under 2, or under 5 if that zero is sharp. The strongest peak of energy loss can lie far higher."], "structure": {"cell": {"a": 4.185, "b": 4.795, "c": 18.969}, "sites": [["Sr", "2a", 0, 0, 0], ["Sr", "2a", 0, 0, 0.3658], ["Sr", "2b", 0, 0.5, 0.6823], ["Ga", "2b", 0, 0.5, 0.1176], ["Ga", "2b", 0, 0.5, 0.2464], ["Ge", "2a", 0, 0, 0.822], ["Si", "2a", 0, 0, 0.5454]], "relaxed_in": "r²SCAN", "starting_structure": "a calculated one from the Open Quantum Materials Database"}, "values": {"unscreened_plasma_energy_of_free_electrons_eV": 2.46, "least_unscreened_plasma_energy_over_polarisations_eV": 0.99, "polarisation_of_plasmon_and_onset": "along a", "lowest_plasmon_eV": 0.72, "interband_onset_eV": 0.5, "width_of_clear_window_above_plasmon_eV": 0.0, "reflectance_percent": {"450 nm": 46, "550 nm": 43, "633 nm": 41, "650 nm": 40}, "permittivity_at_633_nm": {"ε1": 11, "ε2": 13}, "interband_ε2": {"0.5 eV": 3.4, "0.75 eV": 3.9, "1 eV": 10, "1.25 eV": 10, "1.5 eV": 9.8, "2 eV": 13, "3 eV": 12, "5 eV": 7.1}, "colour_CIELAB": {"L*": 71, "a*": -2, "b*": -3, "C*": 4}, "sunlight_absorbed_by_an_opaque_piece_percent": 59, "daylight_through_a_10_nm_film_percent": 28, "width_of_hyperbolic_range_eV": 0.49, "absorption_of_a_small_sphere_in_water_um2_per_um3": {"400 to 700 nm": 12, "700 to 1350 nm": 4.4}, "mean_interband_ε2_from_800_to_2500_nm": 7.8}, "ground_state": {"method": "r²SCAN", "program": "dft", "energy_above_hull_meV_per_atom": 0, "magnetic_order": "none"}, "notes_on_the_results": {"notes": ["The free electrons' plasma energy is 2.46 eV (3.1 along a, 2.7 along b and 1.0 along c). The plasmon is given for light polarised along a, where the crystal conducts best. With the transitions between bands, the lowest plasmon lies at 0.72 eV, where that polarisation's ε₁ rises through zero and ε₂, with the free electrons' part, is 4.0. With such a loss a zero counts only if its width is under a fifth of its energy, and this one's width is 0.13 eV, which depends on the assumed damping. By axis, the lowest plasmons are: 0.72 eV along a, none under 8 eV (a zero at 0.90 eV is too damped) along b and none under 8 eV (a zero at 0.18 eV is too damped) along c.", "Up to 8 eV, the mean ε₂ of the transitions between bands has a local peak of 16 at 2.4 eV. For light polarised along a, the ε₂ of the transitions between bands first reaches 1 at 0.50 eV. It is over 1 at the plasmon, so no clear window, in which it would stay under 1, opens there.", "At 633 nm, by axis, ε is 12 + 17i along a, 9.9 + 5.5i along b and 10 + 16i along c. Depending on the polarisation, it reflects 46% along a, 31% along b and 45% along c, a contrast of 15 points.", "Between 0.5 and 5 eV, a small sphere of it in water absorbs with its most prominent peak at 0.81 eV, where its cross-section for each volume is 9.7 μm² per μm³ and ε is −3.0 + 3.5i for the polarisation that absorbs most. By 5 eV that cross-section has risen further, to 73. The sphere's plasmon needs ε₁ near −3.5 and a small ε₂.", "From 0.3 eV, the lowest energy that is looked at, to 0.79 eV the crystal is hyperbolic: ε₁ is negative for one polarisation and positive for another, and in both larger in size than ε₂. The loss matters least at 0.39 eV, where ε is −43 + 16i along a, −41 + 25i along b and 20 + 2.9i along c. Its upper end is set by the negative ε₁, and just beyond it ε is −3.4 + 3.6i along b."]}, "run_times": {"this_property": ["r²SCAN single point with independent-particle optics (7 atoms, 392 k-points, 196-point k-mesh for the optics, 106 bands, k·p interpolation between the k-points): 1.7 min on 4 vCPUs (AMD EPYC)."]}}